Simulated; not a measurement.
{"formula": "Y2TeO6", "space_group": "P2_1/c", "property": "lattice thermal conductivity", "of": {"temperature_K": 300}, "method": {"name": "the phonons' Boltzmann equation with three-phonon, four-phonon and isotope scattering, and wave-like tunnelling between branches, on forces from r²SCAN", "program": "The DFT code, phono3py 4.13 and FourPhonon 1.3, with our own scripts for the force constants", "known_error": "In our test of r²SCAN near 300 K on 44 crystals that are bonded in three dimensions, it lay typically 13% above single crystals' measured values and 50% above polycrystals', and one in ten was off by a factor of 2."}, "notes": ["The crystal is taken as perfectly ordered, and any mixing of its elements on one kind of site, as in a solid solution, would usually lower the conductivity, and greatly if their masses differ widely.", "The conductivity is a mean over directions, for the perfect lattice as it is at 0 K, whether or not that survives to this temperature.", "The force constants were fitted to the forces in 78 randomly displaced supercells, with Born charges found by perturbation theory with r²SCAN.", "The strongest bonds set the cubic forces' share, which says little of a loosely held atom.", "The carriers' medians are weighted by the heat that each mode carries, and that of the free path needn't be the product of the other two. These medians follow whichever modes still carry the heat, so more scattering can raise them.", "The carriers' speed along a direction is only its part that way, and the figures that name no direction are of the mean.", "Branches are counted from the lowest at each wavevector.", "The phonons' mesh has 405 wavevectors, and a listed mode's share of the heat is that of all its equivalent wavevectors together. The modes nearest Γ also stand for the longer waves that the mesh misses, so their shares, and those of the lowest frequencies, depend on the mesh.", "Tunnelling between branches is in the conductivity, and is left out of the shares of the heat and of the medians.", "An element's sites are numbered in the order in which the structure lists them.", "Wavevectors q are in the reciprocal axes of the conventional cell.", "The values leave out spin–orbit coupling.", "The remaining notes are on the crystal's structure and ground state.", "The gap in r²SCAN is typically 20 to 30% too narrow, by our tests."], "values": {"conductivity_W_per_m_K": 4.3, "conductivity_by_axis_W_per_m_K": {"a": 5.1, "b": 4.8, "c": 2.6}, "principal_conductivities_W_per_m_K": [2.6, 4.8, 5.6], "isotopically_pure_conductivity_W_per_m_K": 4.3, "conductivity_in_100_nm_grains_W_per_m_K": 3.0, "conductivity_by_axis_within_one_100_nm_grain_W_per_m_K": {"a": 3.6, "b": 3.1, "c": 2.0}, "frequency_below_which_heat_is_carried_in_100_nm_grains_cm-1": {"50%": 71, "90%": 245}, "percent_of_heat_by_the_lowest_three_branches_in_100_nm_grains": 64, "lattice_thermal_diffusivity_mm2_per_s": 1.9, "isochoric_heat_capacity_MJ_per_m3_K": 2.25, "heat_carriers": {"median_free_path_nm": 37, "median_speed_km_per_s": 3.0, "median_lifetime_ps": 9.8, "percent_of_heat_capacity_that_carries_half_the_heat": 0.66}, "heat_carriers_along_the_best_direction": {"median_speed_km_per_s": 2.6, "median_lifetime_ps": 9.8, "percent_of_heat_capacity_that_carries_half_the_heat": 0.45}, "heat_carriers_along_the_worst_direction": {"median_speed_km_per_s": 2.1, "median_lifetime_ps": 8.3, "percent_of_heat_capacity_that_carries_half_the_heat": 0.41}, "frequency_below_which_heat_is_carried_cm-1": {"50%": 55, "90%": 180}, "percent_of_heat_by_frequency_cm-1": {"0 to 50": 42, "50 to 100": 38, "100 to 150": 8, "150 to 200": 4, "200 to 250": 2, "250 to 300": 1, "300 to 350": 1, "350 to 400": 1, "over 400": 5}, "percent_of_heat_by_branch": {"1": 20, "2": 32, "3": 24, "4": 5, "5": 2, "6": 1, "7 to 54": 17}, "modes_that_carry_the_most_heat": [{"branch": 3, "at": "q = (0, 1/9, 0)", "equivalent_wavevectors": 2, "frequency_cm-1": 39, "speed_km_per_s": 5.9, "lifetime_ps": 42, "percent_of_heat": 4.7}, {"branch": 2, "at": "q = (0, 1/9, 0)", "equivalent_wavevectors": 2, "frequency_cm-1": 23, "speed_km_per_s": 3.5, "lifetime_ps": 100, "percent_of_heat": 4.0}, {"branch": 1, "at": "q = (1/9, 0, 0)", "equivalent_wavevectors": 2, "frequency_cm-1": 28, "speed_km_per_s": 3.5, "lifetime_ps": 62, "percent_of_heat": 3.0}, {"branch": 2, "at": "q = (1/9, 0, 0)", "equivalent_wavevectors": 2, "frequency_cm-1": 28, "speed_km_per_s": 3.5, "lifetime_ps": 60, "percent_of_heat": 2.9}, {"branch": 3, "at": "q = (1/9, 1/9, 0)", "equivalent_wavevectors": 4, "frequency_cm-1": 59, "speed_km_per_s": 5.5, "lifetime_ps": 13, "percent_of_heat": 2.6}, {"branch": 3, "at": "q = (1/9, 0, 0)", "equivalent_wavevectors": 2, "frequency_cm-1": 41, "speed_km_per_s": 5.1, "lifetime_ps": 24, "percent_of_heat": 2.4}, {"branch": 2, "at": "q = (1/9, 1/9, −1/5)", "equivalent_wavevectors": 4, "frequency_cm-1": 34, "speed_km_per_s": 3.4, "lifetime_ps": 29, "percent_of_heat": 2.1}, {"branch": 3, "at": "q = (1/9, 0, −1/5)", "equivalent_wavevectors": 2, "frequency_cm-1": 44, "speed_km_per_s": 5.3, "lifetime_ps": 17, "percent_of_heat": 1.9}], "heat_capacity_weighted_anharmonic_linewidth_percent_of_frequency": 2.2, "cubic_forces_at_classical_thermal_displacements_percent_of_harmonic": 14, "four_phonon_percent_of_heat_carrying_phonons_scattering": 9, "tunnelling_percent_of_conductivity": 7}, "structure": {"cell": {"a": 5.454, "b": 5.719, "c": 9.255, "beta": 119.73}, "sites": [["Y", "4e", 0.3061, 0.0703, 0.7651], ["Te", "2a", 0, 0, 0], ["O", "4e", 0.0414, 0.1002, 0.2071], ["O", "4e", 0.2566, 0.7402, 0.1083], ["O", "4e", 0.3293, 0.1784, 0.0471]], "relaxed_in": "r²SCAN", "starting_structure": "a calculated one from the Alexandria database"}, "ground_state": {"method": "r²SCAN", "program": "dft", "energy_above_hull_meV_per_atom": 67, "magnetic_order": "none"}, "notes_on_the_results": {"notes": ["The direction of the lowest principal value lies 6° from c.", "The conductivity would be 10% higher without four-phonon scattering, and 1% lower in the relaxation-time approximation.", "Our own correction for the longest sound waves, which phono3py's mesh samples poorly, gives 15% of the conductivity.", "The grains' walls are taken to scatter every phonon. The conductivity in grains includes 0.31 W/(m K) of tunnelling, which was calculated again with the walls' scattering added to the modes' widths. The values by axis within one grain include tunnelling.", "Tunnelling isn't calculated again for the mean values without four-phonon scattering and with one isotope of each element, but is held at 0.31 W/(m K).", "By the fitted force constants, the lowest optical mode at Γ is 88 cm⁻¹, with 52% of its kinetic energy on Y and 48% on O (19% on O1 and 17% on O2); and the lowest mode of the waves that double the cell, at q = (0, 0, 1/2), is 57 cm⁻¹, with 48% of its kinetic energy on Y, 30% on Te and 22% on O. A mode can be low because its atoms are heavy, so these shares needn't show which atom is held most loosely.", "A separate calculation of its harmonic spectrum, by frozen waves, found no imaginary mode at its own wavevectors.", "The remaining notes are on the crystal's structure and ground state.", "The crystal lies 67 meV per atom above another structure of this formula, a measured one (COD 2213598) in space group P2_12_12_1."]}, "run_times": {"this_property": ["Drawing of randomly displaced supercells: 3 s on 4 vCPUs (AMD EPYC).", "r²SCAN single point, 60 runs: from 5 s (72 atoms, 4 k-points) to 41 s (90 atoms, 6 k-points) on 16 vCPUs, summing to 13 min.", "r²SCAN single point, 22 runs: from 20 s (54 atoms, 4 k-points) to 53 s (90 atoms, 2 k-points) on 4 vCPUs (Intel Xeon), summing to 13 min.", "r²SCAN DFPT permittivity and Born charges with their ground state (18 atoms, 36 k-points, further k-points of its own for the field's response): 16 s on 16 vCPUs (Intel Xeon).", "phono3py and FourPhonon, phonon Boltzmann transport with three-phonon scattering and randomly sampled four-phonon processes, after a fit of force constants to given forces (18 atoms, 405 three-phonon q-points): 6.4 min on 16 vCPUs (Intel Xeon).", "Together these used 6.3 vCPU-hours."]}}